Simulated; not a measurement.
{"formula": "Co2NiPt3", "space_group": "Cmmm", "property": "orbital make-up of the electronic states", "method": {"name": "r²SCAN, with Löwdin's projections of the states", "program": "our DFT code", "known_error": "In our tests on 61 crystals, our DFT code and VASP agreed within 0.05 eV on a centre and 1 point on a share nine times in ten, but another choice of orbitals often changes a share by 10 to 60% of itself, and typically moves a centre by 0.1 eV, or by 0.3 for an early metal's d and 0.7 for a metal's p."}, "notes": ["Our DFT code projects the states on free atoms' orbitals, made orthogonal by Löwdin's method, and our own script averages over energy, so counts and shares are approximate.", "A shell's centre is the mean energy of the middle 80% of its filled states, over all its element's atoms, and its marks are the means around their 10% and 90% points. Its count includes its share of the bonds, so a formally empty shell has one too.", "Energies are from the Fermi level, and states are counted down to −12 eV. A shell may have gaps between its marks, so its centre is a mean and needn't be a level. Weight in a distant band can pull a mark far out, and the centre too.", "Densities of states are of both spins, and are converged to about 5%, except beside narrow peaks and in dips. Those at the Fermi level are averaged over about 0.1 eV, so beside a steep edge they take in its tail.", "The rest of the states lies in shells that aren't named, such as most elements' outer s, or in no orbital, as between the atoms. Most metals' empty p shells aren't projected on, so their neighbours' counts and shares take in part of that weight.", "These states are calculated without spin–orbit coupling, which would split Pt 5d.", "The remaining notes are on the crystal's structure and ground state.", "r²SCAN puts the magnetic metals Cr, Fe and Co too low in energy beside many of their compounds, so one that has been made can seem unstable, most of all where that element is among its competing phases.", "r²SCAN can give a metal moments that are too large, or that the real one lacks, and can choose the wrong order."], "values": {"filled_shells": {"Co 3d": {"electrons_per_atom": 7.6, "centre_eV": -2.72, "lower_mark_eV": -5.2, "upper_mark_eV": -0.6}, "Ni 3d": {"electrons_per_atom": 8.7, "centre_eV": -2.07, "lower_mark_eV": -4.4, "upper_mark_eV": -0.6}, "Pt 5d": {"electrons_per_atom": 9.0, "centre_eV": -3.79, "lower_mark_eV": -6.1, "upper_mark_eV": -1.2}}, "states_at_the_fermi_level_per_eV_per_atom": 0.75, "mean_states_per_eV_per_atom_in_ranges_from_the_fermi_level": {"−1.5 to 0 eV": 1.35, "−0.3 to 0 eV": 0.86, "0 to 0.3 eV": 0.82, "0 to 1.5 eV": 0.81}, "shares_at_the_fermi_level_percent": {"Co 3d": 42, "Pt 5d": 24, "Ni 3d": 22, "the rest": 12}, "states_at_the_fermi_level_per_eV_per_atom_of_its_element": {"Co 3d": 0.94, "Ni 3d": 0.98, "Pt 5d": 0.36}}, "structure": {"cell": {"a": 3.806, "b": 11.413, "c": 7.337}, "sites": [["Co", "2a", 0, 0, 0], ["Co", "2d", 0, 0, 0.5], ["Co", "4i", 0, 0.3336, 0], ["Ni", "4j", 0, 0.3349, 0.5], ["Pt", "4l", 0, 0.5, 0.2499], ["Pt", "8n", 0, 0.167, 0.251]], "relaxed_in": "r²SCAN", "starting_structure": "a calculated one from the Alexandria database"}, "ground_state": {"method": "r²SCAN", "program": "our DFT code", "energy_above_hull_meV_per_atom": 1, "magnetic_order": "ferromagnetic"}, "notes_on_the_results": {"notes": ["Within 1.5 eV of the Fermi level the density of states, per eV and atom and averaged over about 0.1 eV, is highest (1.94) at the lower end of that range. Within 1.5 eV of the Fermi level it is lowest (0.40) at the upper end of that range."]}, "run_times": {"this_property": ["Our DFT code, r²SCAN single point with density of states (12 atoms, 500 k-points, 2,916-point k-mesh for the density of states, spin-polarised): 3.4 min on 16 vCPUs (Intel Xeon)."]}}